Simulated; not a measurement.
{"material": "amorphous SiO₂/largely crystalline HfO₂ with an oxide layer of Pa", "family": "dipole layers between amorphous silica and largely crystalline hafnia", "design": {"dopant": "Pa", "codopant": null, "share": 50}, "added_cations_1e14_per_cm2": {"Pa": 7.26}, "method": "Learned potentials made this structure. NEP89 quenched the two films, and PET-MAD relaxed them, and then, with every mass set to 25 u, melted the middle of the stack at 5000 K, held it at 3200 K for 4.5 ps, cooled it to 1400 K in 9 ps and then to 100 K, and relaxed it. r²SCAN at 500 eV (PAW, Γ point, dipole correction) then relaxed it for up to 12 steps, towards 0.12 eV/Å. Atoms tagged 0 stayed where the potentials put them, and those tagged 2 moved as one body. The undoped stacks' and crystalline oxides' values were calculated beforehand in the DFT code, with the same PAW files. A threshold shift is the vacuum step of a blank, which is the same stack with a layer of HfO₂, less this stack's.", "check_against_measurements": "This method missed its check: for six elements, differences between mean shifts were 0.32 V off, where 0.25 was allowed and predicting no change gives 0.44. That supports a large change's direction, and not its size. The other quantities are unchecked. No measured shift was compared for Pa.", "limits": "There is no silicon channel, gate metal or fixed charge, and the layer was put at the interface by hand. The potentials have no explicit long-range electrostatics. PET-MAD's energies favour large dipoles more than r²SCAN's do, so it probably exaggerates differences between layers. The slab's free faces can set its gap. The melt's height is fixed by an assumed volume for each oxide, which the added thickness mostly repeats.", "note": "This is one small glass. Its step scatters from glass to glass by 0.6 to 1.2 V, depending on the layer, so only the mean of many is a prediction. A state's shares are as the DFT code divides it among the atoms, and another division would give other shares.", "zero_of_the_shifts": "The blank only adds HfO₂ to HfO₂, which should shift nothing, yet its vacuum step lies 0.26 ± 0.05 V from that of the stack with no layer, for an unknown cause. So the zero of these shifts is unsure by about that much, and those from the blank were mostly more negative than the measured ones.", "threshold_shift_of_all_cells_V": {"mean": -0.263, "standard_error": 0.056, "cells": 127, "mean_from_the_stack_with_no_layer": 0.001}, "r2SCAN": {"vacuum_step_hafnia_less_silica_eV": -3.697, "slab_gap_eV": 0.81, "highest_filled_state_shares": {"O": 0.96, "Si": 0.04, "Hf": 0.0, "Pa": 0.0}, "lowest_empty_state_shares": {"O": 0.1, "Si": 0.0, "Hf": 0.01, "Pa": 0.89}, "threshold_shift_V": 2.002, "largest_force_left_eV_per_angstrom": 0.117, "dopants": {"Pa": {"effective_coordination_number": 5.15, "oxygen_bond_angstrom": 2.179, "share_of_its_oxygens_on_Si": 0.36, "share_of_its_oxygens_on_Hf": 0.64}}, "Si_O_Si_bridges": 42, "oxygens_on_one_Si": 13, "O_O_bonds": 0}, "structure_from_the_learned_potentials": {"cell_angstrom": [10.5, 10.5, 30.0], "elements": "O O O O O Si Si O O O O O O O Si O O Si O O O Si Si Si Si O O Si O O O Si O Si O O O O O O O Si O O O Si O Si O O Si Si O O Si O Si O O Si Si O O O Si O Si O O Si O Si O O O O Hf Hf O Hf Hf O O O O O O O O Hf O O Hf Hf O Hf O Hf Hf O O O Hf O Hf Hf O Hf O Hf O O O O Hf O Hf Hf O Hf O Hf O Hf O O O O O O O O O O O O O O O Hf Hf Hf O O Pa Pa O O O O O O O O Pa Pa O O Pa Pa O Pa O O O Pa O O O O O O", "tags": "0001000011000001111000010111010011111001001001101011111011010011100111102112122122111112222121222111112112221121221212221112111222121122212121121111111111111111111111111111", "positions_angstrom": [[8.595, 2.858, 5.312], [7.49, 2.323, 7.623], [4.572, 2.184, 7.907], [4.273, 6.224, 11.906], [8.938, 7.068, 8.564], [7.246, 3.088, 6.214], [4.482, 1.883, 6.318], [7.182, 4.684, 6.496], [7.483, 3.504, 11.798], [5.239, 10.27, 9.022], [0.291, 10.341, 7.977], [3.583, 8.041, 5.86], [9.866, 8.601, 6.271], [5.073, 6.066, 6.425], [10.054, 2.414, 5.914], [10.079, 4.17, 11.633], [5.475, 0.302, 15.23], [4.84, 1.304, 9.27], [3.429, 0.884, 10.003], [5.875, 2.416, 5.634], [7.478, 7.368, 6.462], [3.532, 6.531, 6.464], [8.811, 2.454, 8.545], [4.391, 7.836, 11.894], [6.568, 6.095, 6.999], [8.722, 3.753, 9.445], [2.069, 9.364, 10.394], [9.271, 3.725, 15.18], [2.935, 6.519, 7.985], [3.568, 4.783, 9.838], [10.207, 0.818, 5.577], [3.209, 9.513, 6.448], [4.772, 3.701, 12.021], [0.81, 9.788, 11.24], [2.103, 5.558, 16.139], [6.288, 9.953, 18.468], [8.984, 1.151, 9.461], [2.65, 5.409, 5.651], [6.499, 6.269, 8.62], [5.85, 2.111, 10.28], [4.184, 0.282, 6.073], [2.167, 3.931, 6.192], [1.078, 5.567, 9.875], [8.343, 9.506, 8.089], [10.048, 2.59, 7.525], [7.703, 6.829, 9.62], [10.214, 3.197, 16.473], [9.527, 10.202, 8.987], [8.143, 5.796, 10.772], [0.786, 3.398, 5.488], [3.734, 4.784, 11.447], [2.895, 8.642, 14.387], [9.974, 9.478, 10.353], [4.312, 8.451, 10.433], [0.869, 5.141, 11.445], [2.064, 4.099, 7.826], [3.59, 9.714, 9.593], [3.194, 8.374, 12.847], [1.741, 9.798, 5.853], [8.605, 4.273, 10.952], [8.673, 8.107, 7.295], [3.147, 9.31, 8.05], [2.227, 4.452, 12.014], [8.313, 7.482, 13.04], [7.328, 8.439, 12.154], [3.262, 2.797, 5.787], [2.335, 5.307, 8.897], [7.376, 8.131, 10.55], [0.856, 0.895, 11.759], [6.046, 2.737, 11.753], [0.459, 9.227, 12.767], [0.245, 10.005, 6.387], [3.838, 2.784, 24.621], [9.358, 0.784, 18.43], [8.99, 4.163, 19.001], [1.396, 2.783, 24.682], [2.858, 1.42, 20.837], [2.546, 4.533, 24.256], [9.046, 8.032, 22.667], [9.196, 9.693, 16.954], [10.457, 6.282, 23.157], [9.086, 9.788, 24.617], [4.944, 2.676, 21.065], [0.894, 9.477, 17.335], [2.005, 2.272, 14.726], [2.621, 9.811, 20.573], [9.279, 8.271, 18.43], [9.086, 2.787, 24.62], [6.644, 2.785, 24.674], [2.544, 1.032, 24.255], [6.325, 1.035, 22.856], [7.787, 6.729, 20.519], [7.792, 4.534, 24.248], [9.501, 8.037, 20.392], [1.396, 9.781, 24.68], [10.459, 2.784, 23.151], [9.048, 1.041, 22.664], [8.041, 4.742, 20.587], [9.765, 1.021, 20.416], [1.201, 1.123, 19.654], [4.291, 3.108, 16.062], [6.247, 4.606, 19.774], [2.545, 8.031, 24.257], [7.519, 9.055, 15.915], [2.944, 7.832, 20.519], [5.207, 6.285, 23.147], [6.321, 4.535, 22.857], [7.792, 8.034, 24.249], [3.987, 1.065, 19.272], [0.899, 4.608, 20.277], [3.798, 1.035, 22.67], [2.503, 3.357, 20.51], [6.645, 6.285, 24.673], [3.838, 9.787, 24.627], [6.377, 8.168, 20.113], [3.796, 8.039, 22.67], [2.39, 10.264, 18.466], [7.795, 1.035, 24.247], [1.074, 1.034, 22.866], [10.46, 9.782, 23.15], [10.153, 6.032, 21.042], [4.232, 4.634, 20.385], [4.883, 6.66, 20.892], [5.208, 2.784, 23.148], [10.396, 9.751, 21.107], [8.075, 1.035, 16.348], [3.81, 10.246, 17.026], [1.072, 4.535, 22.87], [1.398, 6.282, 24.688], [3.841, 6.285, 24.624], [9.75, 5.122, 14.575], [6.646, 9.785, 24.675], [7.912, 2.056, 20.293], [5.297, 9.713, 21.018], [9.043, 4.541, 22.665], [3.794, 4.539, 22.667], [9.086, 6.284, 24.629], [7.92, 9.434, 20.448], [1.073, 8.029, 22.868], [8.57, 2.571, 17.725], [5.207, 9.786, 23.151], [3.67, 1.175, 15.638], [2.473, 5.849, 20.663], [6.323, 8.036, 22.858], [2.089, 3.732, 16.792], [0.618, 0.946, 13.803], [6.508, 2.485, 18.049], [5.793, 8.245, 12.635], [2.267, 1.727, 17.272], [9.87, 7.527, 16.156], [0.976, 5.108, 18.367], [7.838, 3.759, 16.058], [9.258, 2.412, 14.152], [4.154, 8.143, 15.279], [5.526, 8.725, 16.74], [5.758, 4.386, 17.193], [7.78, 9.936, 12.67], [2.602, 10.272, 14.509], [10.177, 7.28, 13.971], [1.029, 7.29, 17.476], [3.19, 8.194, 18.523], [7.423, 0.64, 14.372], [6.001, 7.408, 18.33], [10.387, 2.904, 21.071], [9.892, 10.206, 15.041], [6.114, 1.028, 19.854], [0.995, 7.733, 19.626], [5.61, 5.93, 16.173], [6.163, 1.746, 13.032], [1.601, 7.862, 14.976], [0.599, 6.487, 12.285], [3.874, 4.467, 18.403]]}, "structure_after_r2SCAN": {"cell_angstrom": [10.5, 10.5, 30.0], "elements": "O O O O O Si Si O O O O O O O Si O O Si O O O Si Si Si Si O O Si O O O Si O Si O O O O O O O Si O O O Si O Si O O Si Si O O Si O Si O O Si Si O O O Si O Si O O Si O Si O O O O Hf Hf O Hf Hf O O O O O O O O Hf O O Hf Hf O Hf O Hf Hf O O O Hf O Hf Hf O Hf O Hf O O O O Hf O Hf Hf O Hf O Hf O Hf O O O O O O O O O O O O O O O Hf Hf Hf O O Pa Pa O O O O O O O O Pa Pa O O Pa Pa O Pa O O O Pa O O O O O O", "tags": "0001000011000001111000010111010011111001001001101011111011010011100111102112122122111112222121222111112112221121221212221112111222121122212121121111111111111111111111111111", "positions_angstrom": [[8.595, 2.858, 5.312], [7.49, 2.323, 7.623], [4.572, 2.184, 7.907], [4.279, 6.241, 11.934], [8.938, 7.068, 8.564], [7.246, 3.088, 6.214], [4.482, 1.883, 6.318], [7.182, 4.684, 6.496], [7.462, 3.55, 11.785], [5.261, 10.271, 9.028], [0.291, 10.341, 7.977], [3.583, 8.041, 5.86], [9.866, 8.601, 6.271], [5.073, 6.066, 6.425], [10.054, 2.414, 5.914], [10.068, 4.186, 11.614], [5.338, 0.347, 15.186], [4.846, 1.302, 9.258], [3.444, 0.882, 10.013], [5.875, 2.416, 5.634], [7.478, 7.368, 6.462], [3.532, 6.531, 6.464], [8.811, 2.454, 8.545], [4.34, 7.849, 11.858], [6.568, 6.095, 6.999], [8.71, 3.764, 9.435], [2.069, 9.37, 10.378], [9.085, 3.737, 15.046], [2.935, 6.519, 7.985], [3.554, 4.791, 9.857], [10.207, 0.818, 5.577], [3.209, 9.513, 6.448], [4.752, 3.732, 12.024], [0.802, 9.782, 11.184], [1.853, 5.611, 16.039], [6.045, 10.058, 18.338], [8.999, 1.155, 9.477], [2.65, 5.409, 5.651], [6.499, 6.269, 8.62], [5.851, 2.132, 10.264], [4.184, 0.282, 6.073], [2.167, 3.931, 6.192], [1.078, 5.588, 9.88], [8.343, 9.506, 8.089], [10.048, 2.59, 7.525], [7.694, 6.836, 9.596], [10.026, 3.252, 16.367], [9.527, 10.202, 8.987], [8.147, 5.829, 10.772], [0.786, 3.398, 5.488], [3.716, 4.815, 11.454], [2.747, 8.683, 14.285], [9.952, 9.446, 10.345], [4.287, 8.433, 10.396], [0.852, 5.163, 11.432], [2.064, 4.099, 7.826], [3.615, 9.73, 9.565], [3.102, 8.376, 12.772], [1.741, 9.798, 5.853], [8.593, 4.299, 10.926], [8.673, 8.107, 7.295], [3.147, 9.31, 8.05], [2.211, 4.52, 12.052], [8.236, 7.582, 12.991], [7.24, 8.505, 12.07], [3.262, 2.797, 5.787], [2.335, 5.307, 8.897], [7.319, 8.148, 10.499], [0.812, 0.901, 11.703], [6.025, 2.792, 11.709], [0.433, 9.256, 12.734], [0.245, 10.005, 6.387], [3.502, 2.877, 24.489], [9.126, 0.862, 18.344], [8.724, 4.281, 18.857], [1.06, 2.876, 24.549], [2.627, 1.528, 20.674], [2.21, 4.625, 24.124], [8.71, 8.125, 22.535], [9.033, 9.786, 16.857], [10.121, 6.375, 23.025], [8.751, 9.88, 24.485], [4.651, 2.758, 20.93], [0.644, 9.558, 17.255], [1.838, 2.299, 14.662], [2.355, 9.901, 20.366], [8.968, 8.37, 18.311], [8.75, 2.88, 24.487], [6.309, 2.878, 24.542], [2.209, 1.125, 24.122], [5.99, 1.128, 22.724], [7.481, 6.814, 20.399], [7.456, 4.627, 24.116], [9.191, 8.128, 20.25], [1.06, 9.874, 24.548], [10.123, 2.877, 23.019], [8.712, 1.134, 22.531], [7.763, 4.817, 20.444], [9.535, 1.118, 20.297], [0.951, 1.243, 19.524], [4.079, 3.18, 15.991], [5.973, 4.682, 19.599], [2.209, 8.124, 24.125], [7.349, 9.136, 15.788], [2.598, 7.913, 20.396], [4.871, 6.378, 23.015], [5.986, 4.628, 22.725], [7.456, 8.126, 24.117], [3.781, 1.154, 19.138], [0.61, 4.703, 20.149], [3.462, 1.128, 22.537], [2.223, 3.445, 20.306], [6.31, 6.378, 24.54], [3.503, 9.88, 24.494], [6.069, 8.25, 20.061], [3.461, 8.131, 22.538], [2.153, 10.382, 18.301], [7.459, 1.128, 24.114], [0.738, 1.126, 22.733], [10.125, 9.875, 23.018], [9.831, 6.106, 20.913], [3.951, 4.718, 20.227], [4.585, 6.735, 20.796], [4.872, 2.877, 23.016], [10.105, 9.834, 20.977], [7.951, 1.09, 16.25], [3.631, 10.232, 16.93], [0.736, 4.628, 22.738], [1.062, 6.375, 24.555], [3.505, 6.378, 24.491], [9.566, 5.139, 14.446], [6.31, 9.878, 24.543], [7.668, 2.168, 20.154], [4.988, 9.823, 20.898], [8.707, 4.633, 22.532], [3.458, 4.631, 22.535], [8.751, 6.377, 24.496], [7.601, 9.546, 20.351], [0.738, 8.122, 22.736], [8.363, 2.632, 17.594], [4.871, 9.878, 23.019], [3.529, 1.204, 15.562], [2.192, 5.92, 20.544], [5.987, 8.128, 22.726], [1.873, 3.767, 16.671], [0.503, 0.931, 13.706], [6.305, 2.557, 17.914], [5.722, 8.318, 12.607], [2.098, 1.741, 17.146], [9.766, 7.528, 16.095], [0.767, 5.133, 18.238], [7.648, 3.79, 15.918], [9.104, 2.395, 14.061], [3.997, 8.215, 15.196], [5.391, 8.755, 16.616], [5.57, 4.47, 17.067], [7.684, 10.014, 12.558], [2.469, 10.318, 14.411], [10.061, 7.302, 13.898], [0.887, 7.328, 17.375], [2.794, 8.172, 18.356], [7.29, 0.65, 14.282], [5.6, 7.528, 18.294], [10.099, 3.014, 20.944], [9.72, 10.24, 14.912], [5.9, 1.103, 19.718], [0.682, 7.777, 19.558], [5.59, 6.09, 16.109], [6.112, 1.81, 13.014], [1.46, 7.925, 14.917], [0.546, 6.504, 12.294], [3.649, 4.586, 18.236]]}, "run_times": ["melt and quench of 2 cells with the learned potential PET-MAD, 64 runs (172 atoms): 2,159 to 5,336 s each on 4 vCPUs (AMD EPYC, Intel Xeon).", "r²SCAN relaxation, 128 runs (172 atoms): 265 to 5,356 s each on 16 vCPUs (AMD EPYC, Intel Xeon).", "HSE06 single point, 4 runs (172 atoms): 489 to 1,378 s each on 16 vCPUs (AMD EPYC, Intel Xeon)."]}